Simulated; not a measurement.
{"formula": "BaPd2Ga2", "space_group": "P2_1/c", "property": "relaxed structure and formation energy", "method": {"name": "r²SCAN", "program": "dft", "known_error": "On alloys and other crystals with few anions or none in our tests, it missed measured formation enthalpies by 0.05 eV per atom and volumes by 1.5% on average. Its competing phases and elements may have used any of our builds. Put on one zero, their energies agreed within 0.13 meV per atom in nine of ten, but about one magnetic run in fifty ended in another state."}, "notes": ["A learned potential took the relaxation's first steps, and DFT finished it. No distortion of lower symmetry was looked for, except any that an order of spins or orbitals brings, so the crystal may be unstable against one.", "The hull is built from a list of measured and predicted phases of these elements, in the same method. Most of those were relaxed by a learned potential and then loosely by DFT, which in a few left the potential's cell as it was.", "In our tests the cohesive energies of 22 transition metals missed by 0.4 eV per atom on average, and a compound carries its elements' errors in proportion.", "The states at the Fermi level are averaged over about 0.1 eV.", "A label such as Pd1 counts that element's sites, in the structure's order.", "The formation energy is relative to bcc Ba, fcc Pd (ferromagnetic in r²SCAN, unlike the real metal; the moments lower that metal by about 10 meV per Pd atom) and α-Ga.", "Our list of phases has no other structure of this formula, so none was compared."], "values": {"formation_energy_eV_per_atom": -0.739, "energy_above_hull_meV_per_atom": 0, "cohesive_energy_eV_per_atom": 3.92, "band_gap_eV": 0.0, "states_at_fermi_level_per_eV_per_atom": 0.41, "unenhanced_sommerfeld_coefficient_mJ_per_K2_per_mol_of_atoms": 0.97, "density_g_per_cm3": 7.09, "volume_Å3_per_atom": 22.95, "magnetic_order": "none", "dimensions_of_bonding": 3, "is_polar": false, "nearest_neighbours_Å": {"Pd–Ga": 2.45, "Ba–Pd": 3.25}, "neighbours": {"Ba": "6 Pd at 3.25 to 3.74 Å and 8 Ga at 3.52 to 3.81 Å", "Pd1": "4 Ga at 2.47 to 2.56 Å, 2 Pd at 2.95 and 3.06 Å and 3 Ba (1 at 3.25, 1 at 3.36 and 1 at 3.74 Å)", "Pd2": "4 Ga at 2.45 to 2.52 Å, 3 Pd (1 at 2.95, 1 at 2.97 and 1 at 3.06 Å) and 3 Ba (1 at 3.58, 1 at 3.62 and 1 at 3.74 Å)", "Ga1": "4 Pd at 2.47 to 2.56 Å, 1 Ga at 2.66 Å and 4 Ba at 3.52 to 3.81 Å", "Ga2": "4 Pd at 2.45 to 2.51 Å, 4 Ba at 3.58 to 3.80 Å and 2 Ga at 3.59 Å"}, "lowest_mixture_of_other_formulas": [{"formula": "BaPd3Ga2", "space_group": "Imma", "share_of_atoms": 0.8, "formation_energy_eV_per_atom": -0.776, "structure_is_from": "our own calculations"}, {"formula": "BaGa2", "space_group": "P6/mmm", "share_of_atoms": 0.2, "formation_energy_eV_per_atom": -0.577, "structure_is_from": "the Materials Project"}], "energy_above_that_mixture_meV_per_atom": -2}, "structure": {"cell": {"a": 8.492, "b": 6.717, "c": 8.065, "beta": 94.04}, "sites": [["Ba", "4e", 0.234, 0.1079, -0.0046], ["Pd", "4e", 0.149, 0.6724, 0.1731], ["Pd", "4e", 0.3697, 0.5952, 0.8957], ["Ga", "4e", 0.0725, 0.5717, 0.8715], ["Ga", "4e", 0.4449, 0.6579, 0.1924]], "relaxed_in": "r²SCAN", "before_relaxation": {"source": "a guess, made by putting other elements into another crystal's structure, and relaxing or resizing it with learned potentials", "space_group": "P2_1/c", "cell": {"a": 8.488, "b": 6.582, "c": 8.209, "beta": 95.26}, "sites": [["Ba", "4e", 0.2381, 0.1126, 0.0046], ["Pd", "4e", 0.1479, 0.67, 0.1719], ["Pd", "4e", 0.3703, 0.6062, 0.899], ["Ga", "4e", 0.0723, 0.5783, 0.873], ["Ga", "4e", 0.4424, 0.6422, 0.1957]]}}, "notes_on_the_results": {"notes": ["No lower state came from starting with parallel spins."]}, "run_times": {"relaxation_and_ground_state": ["The learned potential PET-MAD, first guess at the structure, which DFT may not use (20 atoms): 16 s on 4 vCPUs (AMD EPYC).", "r²SCAN single point (20 atoms, 24 k-points, spin-polarised): 76 s on 4 vCPUs (Intel Xeon).", "r²SCAN single point, 4 runs (20 atoms): from 8 s (80 k-points, light settings) to 28 s (192 k-points) on 16 vCPUs (Intel Xeon), summing to 73 s.", "r²SCAN relaxation (20 atoms, 90 k-points, 7 steps): 53 s on 16 vCPUs (Intel Xeon).", "r²SCAN single point with band energies (20 atoms, 96 k-points, bands at 160 k-points): 69 s on 16 vCPUs (Intel Xeon).", "Together these used 58 vCPU-minutes."]}}